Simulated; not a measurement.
{"material": "amorphous Ge₀.₆Al₀.₄O₁.₈ on Si", "family": "amorphous insulators on silicon, germanium and other cubic channels", "design": {"channel": "Si", "host": "Ge", "guest": "Al", "share": 0.4, "nitrogen": 0}, "what": "one cell of amorphous Ge₀.₆Al₀.₄O₁.₈", "formula": "Al16Ge24O72", "method": "Quenched from the melt with the learned potential PET-MAD, which also gave the vibrations, and relaxed with its cell in r²SCAN (our DFT code). The gap with vibrations is from one snapshot, so its difference from the gap at rest is noisy. A gap is at Γ. It passes over one filled level for every 20 anions, and up to as many empty ones that are spread over fewer than ten atoms. The optical permittivity is from r²SCAN in VASP.", "check_against_measurements": {"summary": "This method failed its check, against internal photoemission from one group on 12 channels and photoemission from seven groups on silicon. Between channels, a change in the insulator's conduction edge over the channel's valence edge was 0.68 eV off (root mean square), where 0.5 was allowed and predicting no change gives 0.70. A change of insulator was 0.69 eV off for electrons, against 0.64, and 0.87 for holes, against 0.92. Without silica, both were about twice as far off as predicting no change. Against internal photoemission, the conduction edges of insulators other than silica lay 0.5 eV too low on silicon, on average, and 0.5 eV too high on germanium. Barriers for holes were 0.7 eV too high on average, and Al₂O₃'s and HfO₂'s on silicon 0.9 to 2.3 eV too high. Nine of the alloy channels weren't compared, SiGe among them. The channel's gap, which the barrier for electrons subtracts, is unchecked, as are the density, the permittivity and the bonds.", "properties": {}}, "caveats": ["By our own rule, a cell is partly crystallised if its cations' strongest Bragg peak is over half a perfect crystal's. Glassy ones have 0.15 to 0.4 of it, and some lie between.", "The hybrid's gaps of these glasses can miss those of real films by about 2 eV either way. Silica's is 9.9 eV against a measured 8.9 (Afanas'ev and Stesmans, 2000)."], "quench_ps": 14.1, "partly_crystallised": false, "density_g_cm3": 3.301, "optical_permittivity_zz": 2.515, "gap_ev": {"r2scan": 3.732, "hse06": 4.905, "dielectric_dependent_pbe0": 7.226, "dielectric_dependent_pbe0_with_vibrations": 6.917}, "cations": {"Al": {"anions_around": 4.188, "median_bond_angstrom": 1.768}, "Ge": {"anions_around": 4.25, "median_bond_angstrom": 1.755}}, "largest_force_left_ev_angstrom": 0.036, "structure_from_learned_potential": {"lattice_angstrom": [[11.879, 0.0, 0.0], [0.0, 11.879, 0.0], [0.0, 0.0, 11.879]], "sites_fractional": [["Ge", 0.1129, 0.0561, 0.5002], ["Al", 0.7285, 0.286, 0.0541], ["O", 0.7986, 0.1942, 0.1507], ["Ge", 0.9881, 0.0487, 0.7284], ["O", 0.1209, 0.1991, 0.4873], ["O", 0.4137, 0.207, 0.1059], ["Ge", 0.3481, 0.2613, 0.3461], ["Ge", 0.5625, 0.8974, 0.1956], ["Ge", 0.4279, 0.2634, 0.6104], ["O", 0.1095, 0.1085, 0.8245], ["Ge", 0.9041, 0.6815, 0.3285], ["O", 0.0999, 0.9099, 0.7227], ["O", 0.085, 0.009, 0.3616], ["O", 0.357, 0.5928, 0.8891], ["O", 0.4919, 0.0632, 0.9157], ["O", 0.1471, 0.4457, 0.4857], ["O", 0.3288, 0.2934, 0.4971], ["O", 0.6144, 0.0534, 0.1761], ["O", 0.5369, 0.5944, 0.2885], ["Ge", 0.4811, 0.6511, 0.1712], ["O", 0.4516, 0.9688, 0.1102], ["O", 0.2422, 0.371, 0.0874], ["O", 0.8132, 0.2975, 0.9249], ["Ge", 0.3172, 0.888, 0.1016], ["O", 0.9416, 0.4341, 0.0688], ["Ge", 0.5277, 0.8642, 0.4616], ["O", 0.2058, 0.7741, 0.826], ["O", 0.7126, 0.4171, 0.112], ["O", 0.3787, 0.1459, 0.6753], ["O", 0.1902, 0.1311, 0.0803], ["O", 0.6584, 0.8261, 0.1141], ["Ge", 0.5132, 0.1056, 0.0722], ["Ge", 0.5915, 0.2551, 0.4183], ["Al", 0.45, 0.5335, 0.9823], ["O", 0.476, 0.1921, 0.3436], ["O", 0.2941, 0.7381, 0.6202], ["Ge", 0.2833, 0.2415, 0.0457], ["Ge", 0.541, 0.3875, 0.7984], ["O", 0.2443, 0.9442, 0.2102], ["Al", 0.7949, 0.2559, 0.7744], ["Al", 0.6089, 0.1392, 0.8679], ["Ge", 0.3354, 0.6816, 0.4932], ["O", 0.215, 0.6709, 0.4105], ["O", 0.8018, 0.7462, 0.4151], ["O", 0.9925, 0.6053, 0.4166], ["O", 0.9095, 0.1717, 0.7459], ["Al", 0.4788, 0.4933, 0.3785], ["O", 0.7069, 0.1822, 0.3759], ["O", 0.4808, 0.9842, 0.5275], ["Ge", 0.7474, 0.502, 0.6922], ["Al", 0.2336, 0.8502, 0.6877], ["O", 0.2884, 0.9742, 0.9674], ["O", 0.4095, 0.5553, 0.4905], ["O", 0.4984, 0.4049, 0.9362], ["Al", 0.1681, 0.069, 0.2273], ["Al", 0.1532, 0.0439, 0.9624], ["O", 0.8471, 0.0179, 0.2565], ["Al", 0.7308, 0.106, 0.2574], ["Ge", 0.0609, 0.8432, 0.8506], ["O", 0.6144, 0.5057, 0.7584], ["Al", 0.9736, 0.9415, 0.2809], ["O", 0.0573, 0.3481, 0.8764], ["O", 0.9186, 0.943, 0.8078], ["O", 0.8445, 0.5759, 0.2441], ["O", 0.7353, 0.574, 0.5652], ["O", 0.9923, 0.0325, 0.582], ["O", 0.0724, 0.9233, 0.9703], ["O", 0.9852, 0.185, 0.0262], ["O", 0.4286, 0.3731, 0.7061], ["O", 0.7158, 0.0576, 0.8253], ["Ge", 0.3191, 0.7294, 0.9117], ["Al", 0.3671, 0.0176, 0.609], ["O", 0.241, 0.1876, 0.2862], ["O", 0.5544, 0.6365, 0.0366], ["O", 0.8015, 0.3692, 0.6832], ["O", 0.7916, 0.6277, 0.024], ["O", 0.2719, 0.7569, 0.0514], ["Ge", 0.9561, 0.3211, 0.9774], ["O", 0.6183, 0.1978, 0.0075], ["Al", 0.1781, 0.3191, 0.5428], ["Al", 0.6851, 0.7245, 0.014], ["O", 0.4147, 0.7828, 0.4198], ["Al", 0.3997, 0.9535, 0.87], ["O", 0.0307, 0.026, 0.1669], ["Al", 0.7962, 0.9556, 0.8908], ["O", 0.7482, 0.8037, 0.8908], ["O", 0.5629, 0.2344, 0.5617], ["O", 0.9773, 0.7246, 0.8532], ["O", 0.4416, 0.7918, 0.1897], ["Ge", 0.904, 0.0857, 0.1091], ["O", 0.2313, 0.9825, 0.5556], ["O", 0.6306, 0.263, 0.7902], ["Ge", 0.1279, 0.5539, 0.3914], ["O", 0.2767, 0.2334, 0.898], ["O", 0.5843, 0.3976, 0.401], ["O", 0.3809, 0.5491, 0.12], ["O", 0.3669, 0.4045, 0.2996], ["Ge", 0.7458, 0.7202, 0.5469], ["O", 0.6169, 0.7902, 0.5528], ["O", 0.8298, 0.9948, 0.0253], ["Al", 0.2748, 0.4651, 0.1921], ["O", 0.1555, 0.5151, 0.2531], ["O", 0.966, 0.7985, 0.2675], ["Ge", 0.1552, 0.2559, 0.8148], ["O", 0.8245, 0.5772, 0.7926], ["O", 0.5984, 0.9064, 0.3373], ["O", 0.824, 0.7754, 0.6613], ["Ge", 0.8217, 0.5164, 0.1125], ["O", 0.4385, 0.8168, 0.9034], ["O", 0.1868, 0.3063, 0.6867], ["Ge", 0.8416, 0.7214, 0.7977], ["O", 0.3474, 0.9391, 0.7339]]}, "structure_after_r2scan": {"lattice_angstrom": [[11.987, 0.179, -0.109], [0.179, 11.65, -0.138], [-0.109, -0.138, 11.99]], "sites_fractional": [["Ge", 0.1152, 0.0472, 0.5026], ["Al", 0.728, 0.2876, 0.0506], ["O", 0.802, 0.1944, 0.1453], ["Ge", 0.9918, 0.043, 0.7239], ["O", 0.1369, 0.1898, 0.5026], ["O", 0.4115, 0.2146, 0.1041], ["Ge", 0.3495, 0.2644, 0.3473], ["Ge", 0.5619, 0.9012, 0.196], ["Ge", 0.434, 0.2617, 0.6076], ["O", 0.1145, 0.1098, 0.8209], ["Ge", 0.9032, 0.6808, 0.3294], ["O", 0.0964, 0.9084, 0.7216], ["O", 0.0888, 0.0098, 0.3613], ["O", 0.3582, 0.5895, 0.8897], ["O", 0.4954, 0.0599, 0.9184], ["O", 0.1504, 0.4349, 0.4698], ["O", 0.3338, 0.2964, 0.4972], ["O", 0.6159, 0.0568, 0.1768], ["O", 0.5412, 0.5941, 0.2914], ["Ge", 0.4894, 0.6508, 0.1724], ["O", 0.4512, 0.9747, 0.1117], ["O", 0.2355, 0.3801, 0.0952], ["O", 0.8083, 0.2916, 0.9225], ["Ge", 0.3191, 0.8922, 0.1013], ["O", 0.9358, 0.423, 0.0708], ["Ge", 0.519, 0.8581, 0.4575], ["O", 0.2041, 0.7731, 0.8233], ["O", 0.709, 0.4217, 0.1091], ["O", 0.3761, 0.1504, 0.6723], ["O", 0.1854, 0.1407, 0.0835], ["O", 0.6586, 0.8283, 0.1144], ["Ge", 0.5133, 0.11, 0.0735], ["Ge", 0.5916, 0.2492, 0.4191], ["Al", 0.4544, 0.5347, 0.9832], ["O", 0.4762, 0.1887, 0.3425], ["O", 0.3212, 0.7476, 0.6338], ["Ge", 0.2781, 0.2485, 0.0481], ["Ge", 0.5409, 0.3938, 0.7931], ["O", 0.2492, 0.9494, 0.2116], ["Al", 0.7848, 0.2341, 0.7745], ["Al", 0.6033, 0.1424, 0.8705], ["Ge", 0.3336, 0.6872, 0.5022], ["O", 0.1936, 0.6804, 0.4595], ["O", 0.803, 0.7431, 0.4198], ["O", 0.9897, 0.5913, 0.4077], ["O", 0.9128, 0.1682, 0.7449], ["Al", 0.4806, 0.4952, 0.3786], ["O", 0.7099, 0.1817, 0.3725], ["O", 0.4778, 0.9771, 0.5358], ["Ge", 0.7471, 0.4914, 0.69], ["Al", 0.2346, 0.8543, 0.6894], ["O", 0.2853, 0.9818, 0.9722], ["O", 0.4039, 0.5566, 0.4853], ["O", 0.5041, 0.4057, 0.9312], ["Al", 0.1688, 0.0754, 0.2282], ["Al", 0.1454, 0.0516, 0.9639], ["O", 0.8506, 0.0151, 0.2507], ["Al", 0.7369, 0.1092, 0.2514], ["Ge", 0.0585, 0.8411, 0.8479], ["O", 0.6159, 0.5101, 0.7551], ["Al", 0.9789, 0.9425, 0.2805], ["O", 0.0532, 0.3476, 0.8792], ["O", 0.918, 0.9405, 0.803], ["O", 0.8365, 0.5857, 0.2368], ["O", 0.7392, 0.5613, 0.5626], ["O", 0.993, 0.0287, 0.5767], ["O", 0.0723, 0.926, 0.9661], ["O", 0.9834, 0.1702, 0.0119], ["O", 0.4313, 0.3802, 0.6975], ["O", 0.7231, 0.0741, 0.8251], ["Ge", 0.3174, 0.7294, 0.9107], ["Al", 0.3649, 0.0145, 0.6147], ["O", 0.2391, 0.1943, 0.2906], ["O", 0.5587, 0.6366, 0.0379], ["O", 0.7901, 0.351, 0.6847], ["O", 0.7924, 0.6255, 0.0153], ["O", 0.2719, 0.7602, 0.0488], ["Ge", 0.9512, 0.3125, 0.9709], ["O", 0.6159, 0.2003, 0.0097], ["Al", 0.1851, 0.3192, 0.5467], ["Al", 0.6859, 0.727, 0.0109], ["O", 0.4018, 0.7829, 0.4154], ["Al", 0.3944, 0.9573, 0.8764], ["O", 0.0333, 0.0269, 0.1681], ["Al", 0.7985, 0.9573, 0.8847], ["O", 0.7476, 0.8046, 0.8872], ["O", 0.5659, 0.2222, 0.5597], ["O", 0.9776, 0.7207, 0.8466], ["O", 0.4446, 0.7941, 0.1872], ["Ge", 0.9057, 0.0799, 0.1038], ["O", 0.231, 0.9681, 0.5621], ["O", 0.6209, 0.2607, 0.788], ["Ge", 0.1322, 0.56, 0.3979], ["O", 0.2739, 0.2405, 0.9014], ["O", 0.5823, 0.3952, 0.4108], ["O", 0.3898, 0.5492, 0.1197], ["O", 0.3726, 0.4061, 0.2982], ["Ge", 0.742, 0.7101, 0.5443], ["O", 0.608, 0.7722, 0.5406], ["O", 0.8298, 0.9878, 0.0215], ["Al", 0.2831, 0.4758, 0.1941], ["O", 0.1812, 0.5511, 0.2625], ["O", 0.9694, 0.7968, 0.2764], ["Ge", 0.1551, 0.2598, 0.8124], ["O", 0.8287, 0.5679, 0.7877], ["O", 0.5885, 0.9064, 0.3389], ["O", 0.8116, 0.7715, 0.6623], ["Ge", 0.8193, 0.5164, 0.1083], ["O", 0.4341, 0.817, 0.906], ["O", 0.1842, 0.3226, 0.6913], ["Ge", 0.8402, 0.7152, 0.7949], ["O", 0.3399, 0.9493, 0.7429]]}, "run_times": ["r²SCAN and HSE06 on the channel's crystal in our DFT code (8 atoms): 26 s on 16 vCPUs (Intel Xeon).", "melt, quench and vibrations of the glass with PET-MAD, 6 runs (112 atoms): 2,410 to 2,509 s each on 4 vCPUs (AMD EPYC).", "r²SCAN relaxation of the glass in our DFT code, 6 runs (112 atoms): 117 to 485 s each on 16 vCPUs (AMD EPYC, Intel Xeon).", "levels of the glass in our DFT code, once with HSE06 and twice with dielectric-dependent PBE0, 6 runs (112 atoms): 287 to 1,444 s each on 16 vCPUs (AMD EPYC, Intel Xeon).", "melt and quench of the insulator on the channel with PET-MAD, 10 runs (230 atoms): 515 to 1,377 s each on 16 vCPUs (AMD EPYC, Intel Xeon).", "r²SCAN relaxation of the stack in our DFT code, 10 runs (230 atoms): 91 to 261 s each on 16 vCPUs (AMD EPYC, Intel Xeon)."]}